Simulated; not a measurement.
{"formula": "RhPdBi2", "space_group": "P-3m1", "property": "plasma frequency and Fermi velocity", "method": {"name": "r²SCAN", "program": "The DFT code and BoltzTraP2 26.3.1", "known_error": "In our tests on 28 metals, its plasma frequencies missed the measured ones by 13% in the median and were mostly too high, most of all in the magnets Fe and FeSn, at 1.7 and 2.6 times the measured."}, "notes": ["BoltzTraP2 interpolated the bands from 290 irreducible k-points. The sums over the Fermi surface are at 300 K, without spin–orbit coupling. The plasma frequency is Drude's, unscreened. All electrons are taken to have one mean free path λ, which isn't calculated. Correlations that make electrons heavier are left out."], "values": {"plasma_frequency_eV": 6.29, "rms_fermi_velocity_1e5_m_per_s": 7.61, "resistivity_times_mean_free_path_1e-16_ohm_m2": 9.92, "lowest_plasma_frequency_eV": 5.37, "highest_plasma_frequency_eV": 6.7, "resistivity_times_mean_free_path_along_best_axis_1e-16_ohm_m2": 8.83, "resistivity_times_mean_free_path_along_worst_axis_1e-16_ohm_m2": 13.2}, "structure": {"cell": {"a": 4.222, "c": 5.662}, "sites": [["Rh", "1a", 0, 0, 0], ["Pd", "1b", 0, 0, 0.5], ["Bi", "2d", "1/3", "2/3", 0.2381]], "relaxed_in": "r²SCAN", "starting_structure": "a calculated one from the Open Quantum Materials Database"}, "ground_state": {"method": "r²SCAN", "program": "dft", "energy_above_hull_meV_per_atom": 12, "magnetic_order": "none"}, "notes_on_the_results": {"notes": ["The plasma frequency is 6.70 eV in the ab plane and 5.37 along c, with a root mean square of 6.29. On their own k-mesh, these sums have 0.57 states per eV and atom at the Fermi level.", "The resistivity times λ is 8.83 × 10⁻¹⁶ Ω m² in the ab plane and 13.2 along c, with a harmonic mean of 9.92."]}, "run_times": {"this_property": ["r²SCAN single point with band energies, 3 runs (4 atoms, 700 k-points): from 12 s (bands at 101 k-points) to 17 s (bands at 320 k-points) on 4 vCPUs (AMD EPYC), summing to 42 s.", "BoltzTraP2, band interpolation and Boltzmann transport, 2 runs (4 atoms, 4 bands): 11 s (101 irreducible k-points) and 13 s (290 irreducible k-points) on 4 vCPUs (AMD EPYC).", "Together these used 4.4 vCPU-minutes."]}}